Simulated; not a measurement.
{"formula": "ScInF6", "space_group": "R-3", "property": "Seebeck coefficient against doping and temperature", "of": {"carriers": "electrons"}, "method": {"name": "Boltzmann equation at a constant relaxation time, on r²SCAN's bands with spin–orbit coupling", "program": "The DFT code and BoltzTraP2 26.3.1", "known_error": "In our only tests with gaps over 1 eV in r²SCAN, on three oxides and TiCoSb, whose gaps reach 2.2 eV, it fell short of all 14 measured coefficients, typically by a third."}, "notes": ["BoltzTraP2 interpolated the bands from 91 k-points that symmetry leaves distinct, and misses further points near the edges by about 1 meV.", "Each mass is that of one parabolic band with as many electrons and the same conductivity or Seebeck coefficient.", "The values without an axis are for grains of all orientations side by side.", "While one sign of carrier conducts, the coefficient depends on how the relaxation time changes with energy, and not on its length. The second set of values has scattering in proportion to the density of states, which in doped crystals missed measurements by more, nearly always falling short, and sometimes had the wrong sign.", "Doping only moves the Fermi level in the static crystal's bands, which is crude at 10²¹ per cm³. Phonon drag and polarons are left out, and whether the crystal can be so doped or so heated isn't calculated.", "The remaining notes are on the crystal's structure and ground state.", "The gap of a halide in r²SCAN is typically 25 to 35% too narrow, by our tests."], "values": {"net_doping_per_cm3": [1e+18, 1e+19, 1e+20, 1e+21], "seebeck_coefficient_microvolt_per_K": {"300 K": [-448, -254, -93, -56], "600 K": [-547, -351, -174, -97], "900 K": [-630, -433, -249, -129]}, "seebeck_coefficient_with_scattering_by_density_of_states_microvolt_per_K": {"300 K": [-397, -207, -60, 28], "600 K": [-485, -289, -108, 26], "900 K": [-540, -342, -153, -1]}, "seebeck_coefficient_by_axis_microvolt_per_K": {"a": {"300 K": [-448, -254, -93, -55], "600 K": [-547, -351, -174, -96], "900 K": [-629, -432, -248, -128]}, "c": {"300 K": [-448, -254, -93, -57], "600 K": [-548, -352, -175, -99], "900 K": [-631, -434, -251, -131]}}, "conductivity_over_relaxation_time_1e18_per_ohm_m_s": {"300 K": [0.039, 0.39, 3.7, 26], "600 K": [0.036, 0.36, 3.5, 24], "900 K": [0.031, 0.31, 3.0, 21]}, "conductivity_over_relaxation_time_by_axis_1e18_per_ohm_m_s": {"a": {"300 K": [0.038, 0.38, 3.6, 26], "600 K": [0.036, 0.36, 3.4, 24], "900 K": [0.031, 0.3, 2.9, 21]}, "c": {"300 K": [0.04, 0.4, 3.8, 28], "600 K": [0.038, 0.38, 3.6, 26], "900 K": [0.033, 0.32, 3.1, 23]}}, "fermi_level_above_the_conduction_band_bottom_eV": {"300 K": [-0.07, 0.0, 0.1, 0.34], "600 K": [-0.2, -0.07, 0.08, 0.32], "900 K": [-0.36, -0.18, 0.02, 0.27]}, "conductivity_mass_in_electron_masses": {"300 K": [0.72, 0.73, 0.76, 1.1], "600 K": [0.77, 0.78, 0.82, 1.2], "900 K": [0.9, 0.91, 0.95, 1.3]}, "seebeck_mass_in_electron_masses": {"300 K": [0.7, 0.7, 0.71, 1.9], "600 K": [0.76, 0.76, 0.82, 1.7], "900 K": [0.96, 0.96, 1.0, 1.6]}, "highest_power_factor_over_relaxation_time_1e10_W_per_m_K2_s": {"300 K": 8.3, "600 K": 23, "900 K": 36}, "doping_at_that_power_factor_per_cm3": {"300 K": 1e+21, "600 K": 1e+21, "900 K": 1e+21}, "seebeck_coefficient_at_that_power_factor_microvolt_per_K": {"300 K": -56, "600 K": -97, "900 K": -129}, "with_a_coefficient_of_at_least_100_microvolt_per_K": {"highest_power_factor_over_relaxation_time_1e10_W_per_m_K2_s": {"300 K": 3.4, "600 K": 22}, "doping_at_that_power_factor_per_cm3": {"300 K": 5e+19, "600 K": 9e+20}, "seebeck_coefficient_at_that_power_factor_microvolt_per_K": {"300 K": -136, "600 K": -100}}, "gap_of_these_bands_eV": 6.9}, "structure": {"cell": {"a": 5.452, "c": 14.249}, "sites": [["Sc", "3a", 0, 0, 0], ["In", "3b", 0, 0, 0.5], ["F", "18f", 0.0052, 0.4027, 0.7487]], "relaxed_in": "r²SCAN", "starting_structure": "a calculated one, made by putting other elements into a structure from the Materials Project or the Crystallography Open Database and relaxing it with the learned potential PET-OMat"}, "ground_state": {"method": "r²SCAN", "program": "dft", "energy_above_hull_meV_per_atom": 1, "magnetic_order": "none"}, "notes_on_the_results": {"notes": ["The bands have a gap of 6.90 eV, against a gap of 6.91 eV without spin–orbit coupling.", "Within 0.3 eV of their bottom, the conduction bands have minima at Γ (one valley) and at the zone-boundary point k = (0, 0.5, 1) (3 valleys, 0.29 eV higher). Here k is in the reciprocal axes of the conventional cell. Valleys with a barrier of under 15 meV between them count as one.", "The highest power factor is sought among the dopings of 10¹⁷ to 10²¹ per cm³ that give the coefficient the carriers' own sign, and leave the Fermi level within 0.5 eV of the gap. At 300, 600 and 900 K it is still rising at one of those limits. At 300 and 600 K its coefficient is under 100 μV/K in size, so the carriers' own conduction of heat would leave a poor thermoelectric."]}, "run_times": {"this_property": ["r²SCAN+SOC single point with band energies, 2 runs (8 atoms, 98 k-points): 7 s (bands at 60 k-points) and 8 s (bands at 52 k-points) on 16 vCPUs (AMD EPYC).", "r²SCAN+SOC single point with band energies (8 atoms, 98 k-points, bands at 3 k-points): 6 s on 4 vCPUs (AMD EPYC).", "BoltzTraP2, band interpolation and Boltzmann transport (8 atoms, 16 bands, 91 irreducible k-points): 15 s on 4 vCPUs (AMD EPYC).", "BoltzTraP2, band interpolation and search for valleys (8 atoms, 16 bands, 91 irreducible k-points): 4 s on 4 vCPUs (AMD EPYC).", "Together these used 5.7 vCPU-minutes."]}}